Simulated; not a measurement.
{"formula": "CuSe2", "space_group": "Pa-3", "property": "plasma frequency and Fermi velocity", "method": {"name": "r²SCAN", "program": "The DFT code and BoltzTraP2 26.3.1", "known_error": "In our tests on 28 metals, its plasma frequencies missed the measured ones by 13% in the median and were mostly too high, most of all in the magnets Fe and FeSn, at 1.7 and 2.6 times the measured."}, "notes": ["BoltzTraP2 interpolated the bands from 152 irreducible k-points. The sums over the Fermi surface are at 300 K, without spin–orbit coupling. The plasma frequency is Drude's, unscreened. All electrons are taken to have one mean free path λ, which isn't calculated. Correlations that make electrons heavier are left out.", "The remaining notes are on the crystal's structure and ground state.", "The measured crystal that matches it was made under high pressure, and may be only metastable at normal pressure.", "A real form can lie above another if it is made at high pressure or temperature. DFT can also misrank two forms, as r²SCAN puts rutile above anatase, and hcp Co above bcc."], "caution": "The crystal's structure or ground state is in some doubt; see the notes after the results.", "values": {"plasma_frequency_eV": 3.77, "rms_fermi_velocity_1e5_m_per_s": 4.25, "resistivity_times_mean_free_path_1e-16_ohm_m2": 15.3}, "measured": ["Measured on CuSe2 (phase not stated): plasma energy 5.4 eV (approximate, free-carrier part with interband transitions removed, reflectivity Drude-oscillator fit)."], "structure": {"cell": {"a": 6.132}, "sites": [["Cu", "4a", 0, 0, 0], ["Se", "8c", 0.3901, 0.3901, 0.3901]], "relaxed_in": "r²SCAN", "starting_structure": "a measured one from the Crystallography Open Database"}, "ground_state": {"method": "r²SCAN", "program": "dft", "energy_above_hull_meV_per_atom": 9, "magnetic_order": "none"}, "notes_on_the_results": {"notes": ["On their own k-mesh, these sums have 0.58 states per eV and atom at the Fermi level.", "The remaining notes are on the crystal's structure and ground state.", "Another structure of this formula, a measured one (COD 4105298) in space group Pnnm, lies 6 meV per atom below the crystal."]}, "run_times": {"this_property": ["r²SCAN single point with band energies (12 atoms, 250 k-points, bands at 35 k-points): 18 s on 4 vCPUs (AMD EPYC).", "r²SCAN single point with band energies, 4 runs (12 atoms, 250 k-points): from 9 s (bands at 69 k-points) to 18 s (bands at 320 k-points) on 16 vCPUs (AMD EPYC), summing to 48 s.", "BoltzTraP2, band interpolation and Boltzmann transport, 3 runs (12 atoms, 5 bands): from 4 s (152 irreducible k-points) to 5 s (69 irreducible k-points) on 4 vCPUs (AMD EPYC), summing to 14 s.", "Together these used 15 vCPU-minutes."]}}